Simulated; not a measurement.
{"reaction": "[Ge(NEt2)2]2 → 2 Ge(NEt2)2", "what": "Splitting the dimer of bis(diethylamido)germanium, in the gas", "ligands": {"NEt2": "diethylamido"}, "about": "Each species is calculated as one uncharged molecule in vacuum, in its lowest form found, whatever its form in a real solid, liquid or vapour. Molecules are chosen to fill series, and some have never been made.", "series": ["Splitting the dimer of M(NEt2)2, in the gas", "Splitting the dimer of GeZ2, in the gas"], "method": {"program": "The DFT code, in Gaussian basis sets, with all electrons and scalar relativity (X2C).", "structures": "Shapes, conformers and spins were searched with the learned potential OrbMol-v2. The lowest few of each spin were then relaxed in PBE0-D3(BJ), which also gave the harmonic vibrations. That used x2c-TZVPPall on C and H, and the energies' basis on other atoms.", "energies": "Single points on those structures, each with a search for lower electronic states, in x2c-TZVPPall (quadruple zeta from K on) with added diffuse functions, and with no counterpoise correction. Open shells are unrestricted, and so is a singlet where that lowers it. Each species has the spin that is lowest in ωB97M-V, which is the main method. ωB97M(2) is a double hybrid.", "thermal_terms": "An ideal gas at 1 bar, of rigid rotors with PBE0-D3(BJ)'s unscaled harmonic vibrations. The entropy of modes under about 100 cm⁻¹ is damped by Grimme's formula. Only one conformer counts, so entropies and free energies of floppy molecules are rough. All the methods share these terms, and the spin–orbit shift.", "charges_and_bond_orders": "Intrinsic charges and spin populations come from the DFT code's own form of intrinsic atomic orbitals, and bond orders are Wiberg–Mayer indices in similar orbitals.", "spin_orbit_coupling": "Only degenerate radicals' first-order lowering is counted, from their PBE0 orbitals, or for a free atom from the DFT code's built-in PBE atom."}, "check_against_measurements": "This reaction counts as unchecked, as the check had too few cases like it. On 20 measured enthalpies of splitting dimers (halides of Li, Na, K, Al, Ga, In, Sn and Fe, and Al2Me6), ωB97M-V is off by a mean of 5 kJ/mol (3.1%), and passes the marks that were set beforehand.", "check_of_the_search": "Of 139 random reactions that were searched again, with 2.5 times the effort and other random starts, 0 of 263 species and 2 of 32 saddles came out over 4 kJ/mol lower. The largest fall in a barrier was 41 kJ/mol (13%). The reaction enthalpies moved by a mean of 0.1 kJ/mol (0.04%). That leaves out 1 whose repeat hadn't ended.", "products_less_reactants": {"enthalpy_at_298_K_kJ_per_mol": {"ωB97M-V": 74.7, "PBE0-D3(BJ)": 68.4, "r²SCAN-D4": 63.4, "ωB97M(2)": 72.3}, "agreement": "The 4 values agree on its sign. They span 11 kJ/mol, or 15% of ωB97M-V's.", "its_parts_kJ_per_mol": {"ωB97M-V electronic energy": 79.6, "spin–orbit shift": 0.0, "PBE0-D3(BJ) zero-point energy": -5.5, "heating to 298 K": 0.6}, "PBE0-D3(BJ)_entropy_at_298_K_J_per_mol_K": 231, "ωB97M-V_Gibbs_energy_at_1_bar_kJ_per_mol": {"298 K": 6, "500 K": -40, "700 K": -85}, "D3(BJ)_dispersion's_part_of_PBE0's_value_kJ_per_mol": 52.4}, "ceilings_on_the_rate": {"method": "A rough ceiling, as no path was searched: the equilibrium constant, times the rate at which the two products would rejoin if every collision of hard spheres 5 Å across did so, and at most kT/h. A barrier to rejoining, a change of spin or the need to line up makes the real rate lower, perhaps by powers of ten. It's the forward rate alone, in the high-pressure limit, so a small molecule at a reactor's pressure can be far slower, and a surface far faster. The rates aren't checked against measurements, and an error of 10 kJ/mol changes one 8-fold at 300 °C. The methods share their entropies, whose error can be tenfold too, and isn't in the spread.", "200 °C": "In every method it's at the cap that kT/h sets, 10^13.0 per s, so the energies don't limit it.", "300 °C": "In every method it's at the cap that kT/h sets, 10^13.1 per s, so the energies don't limit it.", "400 °C": "In every method it's at the cap that kT/h sets, 10^13.1 per s, so the energies don't limit it."}, "species": [{"species": "[Ge(NEt2)2]2", "name": "bis(diethylamido)germanium dimer", "formula": "C16H40Ge2N4", "spin": "singlet", "starts_relaxed": {"by the learned potential": 100, "by DFT, until clearly higher": 2}, "in_PBE0-D3(BJ)": {"bonds_to_the_centre": [{"ligand": "NEt2", "count": 2, "binds": "bridging", "distances_Å": {"Ge–N": [2.094, 2.117]}, "sum_of_those_bonds'_orders": 1.19, "ligand's_intrinsic_charge_e": -0.17}, {"ligand": "NEt2", "count": 2, "distances_Å": {"Ge–N": 1.87}, "bond_order": 0.96, "relaxed_force_constant_N_per_m": 276, "ligand's_intrinsic_charge_e": -0.32}], "angles_degrees": {"N–Ge–N": [82, 104, 107]}, "distance_between_the_centres_Å": 3.154, "bond_order_between_the_centres": 0.03, "centre's_charge_e": {"intrinsic": 0.48, "Bader": 1.11}, "dipole_moment_D": 1.14, "highest_filled_level_eV": -5.35, "orbital_gap_eV": 5.07, "zero_point_energy_kJ_per_mol": 1468.1, "entropy_at_298_K_J_per_mol_K": 800, "strongest_harmonic_infrared_bands_[cm⁻¹,km/mol]": [[564, 180], [1036, 162], [1236, 154], [3046, 144], [3121, 200]], "atoms_Å": "Ge 0.000 0.000 0.000; C -1.102 -2.287 -3.694; C -0.854 -1.949 -2.233; N -0.503 -0.550 -1.981; C 0.657 -0.127 -2.792; C 1.898 -0.979 -2.612; H -1.855 -1.624 -4.122; H -1.467 -3.313 -3.775; H -0.195 -2.215 -4.296; H -0.071 -2.600 -1.829; H -1.750 -2.181 -1.664; H 0.888 0.904 -2.507; H 0.377 -0.087 -3.850; H 2.728 -0.541 -3.169; H 1.758 -1.999 -2.973; H 2.189 -1.028 -1.559; C -1.450 -3.803 0.937; C -1.666 -2.303 1.075; N -0.464 -1.507 1.005; C 0.548 -1.850 1.988; C 0.133 -1.645 3.438; H -0.892 -4.215 1.778; H -2.412 -4.318 0.899; H -0.900 -4.033 0.022; H -2.335 -1.983 0.278; H -2.217 -2.114 2.009; H 1.429 -1.230 1.786; H 0.881 -2.887 1.853; H -0.729 -2.258 3.706; H -0.125 -0.601 3.623; H 0.950 -1.917 4.109; Ge -1.941 0.939 -2.302; C -2.751 1.036 2.093; C -2.922 0.830 0.598; N -1.742 1.155 -0.208; C -1.297 2.546 0.010; C -2.363 3.596 -0.235; H -1.899 0.466 2.466; H -3.645 0.690 2.615; H -2.604 2.084 2.355; H -3.780 1.409 0.239; H -3.175 -0.210 0.418; H -0.458 2.724 -0.669; H -0.888 2.653 1.021; H -1.924 4.592 -0.150; H -3.181 3.533 0.483; H -2.781 3.500 -1.240; C -4.747 -2.154 -2.714; C -4.204 -1.049 -1.817; N -3.575 0.046 -2.518; C -4.462 0.766 -3.416; C -5.610 1.494 -2.732; H -3.967 -2.541 -3.371; H -5.125 -2.978 -2.105; H -5.571 -1.805 -3.338; H -5.019 -0.695 -1.169; H -3.474 -1.493 -1.142; H -4.867 0.092 -4.182; H -3.858 1.500 -3.960; H -5.228 2.206 -1.996; H -6.282 0.806 -2.215; H -6.205 2.045 -3.463"}}, {"species": "Ge(NEt2)2", "name": "bis(diethylamido)germanium", "formula": "C8H20GeN2", "spin": "singlet", "spins_tried": ["singlet", "triplet"], "starts_relaxed": {"by the learned potential": 54, "by DFT, until clearly higher": 4}, "in_PBE0-D3(BJ)": {"bonds_to_the_centre": [{"ligand": "NEt2", "count": 2, "distances_Å": {"Ge–N": 1.846}, "bond_order": 1.06, "relaxed_force_constant_N_per_m": 318, "ligand's_intrinsic_charge_e": -0.26}], "angles_degrees": {"N–Ge–N": [104]}, "centre's_charge_e": {"intrinsic": 0.51, "Bader": 1.05}, "dipole_moment_D": 1.23, "highest_filled_level_eV": -5.76, "orbital_gap_eV": 4.8, "zero_point_energy_kJ_per_mol": 731.3, "entropy_at_298_K_J_per_mol_K": 515, "strongest_harmonic_infrared_bands_[cm⁻¹,km/mol]": [[1042, 139], [1238, 107], [1404, 113], [3010, 87], [3123, 172]], "atoms_Å": "Ge 0.000 0.000 0.000; C -3.146 0.744 -2.517; C -1.830 1.274 -1.968; N -1.523 0.837 -0.623; C -2.429 1.305 0.411; C -2.567 2.816 0.509; H -3.170 -0.348 -2.502; H -3.997 1.101 -1.934; H -3.291 1.077 -3.547; H -1.008 0.977 -2.619; H -1.852 2.370 -2.005; H -3.423 0.857 0.284; H -2.058 0.922 1.369; H -1.588 3.285 0.633; H -3.039 3.246 -0.375; H -3.185 3.080 1.369; C 2.889 -0.566 -2.497; C 2.050 -1.245 -1.426; N 0.643 -0.899 -1.478; C -0.088 -1.383 -2.630; C 0.036 -2.882 -2.862; H 3.942 -0.836 -2.390; H 2.801 0.520 -2.422; H 2.574 -0.861 -3.500; H 2.187 -2.331 -1.491; H 2.428 -0.952 -0.440; H 0.214 -0.856 -3.547; H -1.141 -1.151 -2.473; H -0.236 -3.436 -1.962; H 1.046 -3.177 -3.150; H -0.634 -3.185 -3.669"}}], "notes_on_the_results": {"remarks": ["The dimer is bridged by 2 NEt2."]}, "run_times": ["search over shapes, conformers and spins, with the learned potential OrbMol-v2, 2 runs (31 to 62 atoms): 280 to 1,814 s each on 4 vCPUs (AMD EPYC).", "PBE0-D3(BJ) relaxations and vibrations, in the DFT code (62 atoms): 1,384 s on 32 vCPUs (AMD EPYC).", "single points in four functionals, with PBE0's charges and bond orders, in the DFT code (62 atoms): 515 s on 32 vCPUs (AMD EPYC).", "PBE0-D3(BJ) relaxations and vibrations, in the DFT code (31 atoms): 510 s on 16 vCPUs (AMD EPYC).", "single points in four functionals, with PBE0's charges and bond orders, in the DFT code (31 atoms): 190 s on 16 vCPUs (AMD EPYC)."]}